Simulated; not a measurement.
{"formula": "Cd2NiTeO6", "space_group": "P2_1/c", "property": "Bader charges", "method": {"name": "r²SCAN+U (U = 2.4 eV on Ni), with Bader's analysis of the density", "program": "our DFT code", "known_error": "In our tests on over 100 crystals, our DFT code's and VASP's mean charges of an element differed by 0.01 e in the median, and by about 0.3 e at most, in perchlorates, where our DFT code's match a calculation with all the electrons."}, "notes": ["A Bader charge is not an oxidation state: in a salt it's usually smaller, and in an alloy it also counts how the atoms share the space.", "Our own script averages the atoms' charges, and gives any maximum of the density on a bond between two like atoms of a non-metal or metalloid to those atoms.", "The values leave out spin–orbit coupling.", "The remaining notes are on the crystal's structure and ground state.", "In our tests on oxides of divalent Mn or Ni, the gap in r²SCAN with a U was mostly too narrow, by up to 1.8 eV.", "r²SCAN+U can choose the wrong magnetic order, or give one to a crystal that really has none."], "structure": {"cell": {"a": 5.38, "b": 5.49, "c": 9.4, "beta": 124.59}, "sites": [["Cd", "4e", 0.2339, 0.0465, 0.747], ["Ni", "2a", 0, 0, 0], ["Te", "2d", 0.5, 0, 0.5], ["O", "4e", 0.1581, 0.194, 0.448], ["O", "4e", 0.2521, 0.7123, 0.4392], ["O", "4e", 0.368, 0.0434, 0.2615]], "relaxed_in": "r²SCAN+U (U = 2.4 eV on Ni)", "starting_structure": "a calculated one from the Alexandria database"}, "values": {"mean_charges_e": {"Cd": 1.37, "Ni": 1.4, "Te": 3.39, "O": -1.25}, "mean_basin_volumes_Å3": {"Cd": 13.5, "Ni": 8.8, "Te": 8.4, "O": 11.7}}, "ground_state": {"method": "r²SCAN+U", "program": "our DFT code", "energy_above_hull_meV_per_atom": 9, "magnetic_order": "antiferromagnetic"}, "run_times": {"this_property": ["Our DFT code, r²SCAN+U single point with Bader charges (40 atoms, 96 k-points, spin-polarised): 3.0 min on 16 vCPUs (Intel Xeon)."]}}